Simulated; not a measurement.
{"step": "MoH2(EtCp)2* + O* → MoH2(cyclo[C(CH2CH2)CHCHCHCH])(EtCp)* + OH*", "abbreviations": {"EtCp": "ethylcyclopentadienyl, C7H9"}, "face": "Mo(110)", "about": "Part of a network of reactions for the thermal atomic layer deposition of Mo on itself. The slab was cut from the crystal at rev-vdW-DF2's lattice (a = 3.149 Å), and is 6.7 Å thick, with its lowest 50% of atoms held. In rev-vdW-DF2's tests of this slab with Cl, CO and an adatom, a finer k-mesh than the energies' moved an energy of adsorption by up to 0.03 eV (1.5%), a wider cell (where the site was the same) by 0.02 eV (0.8%), and more held layers by 0.02 eV (0.9%), where the percentages are of those energies' mean size. ", "method": "Plane-wave PAW DFT in our DFT code. rev-vdW-DF2 made the structures and vibrations, from starts that learned potentials proposed, and r²SCAN+rVV10, optB88-vdW and RPBE are single points on those structures. optB88-vdW is close kin to rev-vdW-DF2, so their agreement shows little, and RPBE has no dispersion, so it binds large fragments too weakly. A star marks what is adsorbed. Each fragment is alone in its cell on a clean face, where a film that grows is crowded and rough. Energies are electronic, with no zero-point energy unless they say so. The slab is Mo100, with its lowest 50 atoms held, in a cell of 1.75 nm² by 27.5 Å, with a dipole correction. Its k-mesh is 2×2 shifted for structures and 3×3 for energies, which are extrapolated from a Gaussian smearing of 0.2 eV. Each energy had a search for lower electronic states. rev-vdW-DF2's also tested for a magnet, and the other methods have spin only where it found one. Wavenumbers are with the slab held still, so by the reduced mass the stretch of a bond to one of its atoms is too low, by up to about half where that atom is much the lighter. Reactants and products are each at their lowest found, and apart, from runs that aren't among those timed here. For a metal complex that any cycle doses, a whole silane, H2, O2, O3 and N2O, that is only among the forms in which it lands from the gas. Atoms count as bonded within 1.22 times the sum of their covalent radii plus 0.1 Å, and hollows of different stacking aren't told apart.", "search": "The learned potential PET-MAD began 18 scans and 40 guesses with the bonds half made, and refined the lowest, which it also tried at 24 other places. Another learned potential climbed from 32 copies of the lowest tops. DFT tried 1 of the lowest paths, and a lower one may exist. Moves between sites and conformers are taken to be faster than the step. One calculator jumped between all these structures, which is the likely cause of any warning on its trajectory's energy.", "known_errors": ["Against 15 barriers of small molecules on Ru, Rh, Ir and NiAl, derived from measurements (three are those of functionals that match molecular beams, one of them RPBE), the mean absolute error was 0.41 eV (46% of the mean size) in rev-vdW-DF2, 0.50 (55%) in r²SCAN+rVV10, 0.35 (39%) in optB88-vdW and 0.16 (18%) in RPBE. On average rev-vdW-DF2 put the 7 from the gas 0.56 eV (77%) too low, the 5 splittings on the surface 0.29 eV (31%) too low and the 3 recombinations 0.28 eV (22%) too high. In rev-vdW-DF2, 29 differences between them of over 0.2 eV (0.87 on average) were 58% off, and 86% had the right sign. So rev-vdW-DF2 missed our pass mark (0.2 eV and 25%, with differences under 50% off and 85% right in sign). RPBE met it. Trends between faces are barely tested. No measured case had a halogen, a precursor or a large ligand, or was on Mo or a silicide.", "In all 26 whole reactions that were checked against tabulated enthalpies (of metal halides, carbonyls and RuO₄), all four methods put the way from the gaseous precursor to the film too far uphill, by a mean 1.6 to 1.9 eV a molecule (47% to 57% of the mean size). Their spread doesn't show this error, and how it's shared among the steps is unknown.", "A random 162 steps were searched again on PET-MAD alone, about three times as hard and from another seed. In rev-vdW-DF2 its top was over 0.1 eV lower (about 14% of a typical barrier) in 24, and that much higher in 11. Only 10 of the lower ones were converged saddles that lead to the products, and those were at most 0.5 eV lower.", "As a test of the program alone, VASP made r²SCAN+rVV10 single points on the same structures for 1099 steps of smaller fragments without spin. Its barriers differed from our DFT code's by a mean 0.004 eV (0.6% of their mean size), and by at most 0.03."], "outcome": "The top is a saddle that was converged on DFT's forces, with a negative curvature along its mode. DFT relaxations from its two sides gave the structures before and after it. Those could stop at 0.05 eV/Å, so either may be a shelf and no true minimum.", "top_above_the_reactants_eV": {"rev-vdW-DF2": 2.28, "r²SCAN+rVV10": 2.36, "optB88-vdW": 2.32, "RPBE": 2.55, "range": "0.27 eV, 11% of their mean size (0.08 eV without RPBE)"}, "reaction_energy_eV": {"rev-vdW-DF2": 0.64, "r²SCAN+rVV10": 0.62, "optB88-vdW": 0.67, "RPBE": 0.95, "range": "0.33 eV, 46% of their mean size (0.05 eV without RPBE)", "signs": "agree"}, "rates": {"about": "By transition-state theory, at kT/h over the highest in free energy of the top and the two sides, with no tunnelling, diffusion or count of equivalent paths. Where two fragments meet, a constant is per site, and is to be multiplied by both coverages. The adsorbate's atoms vibrate harmonically on a rigid slab, with imaginary modes and those under 50 cm⁻¹ raised to that, which understates the entropy of what is loosely bound.", "°C": [200, 300, 400], "forward": {"rev-vdW-DF2_zero_point_change_to_the_top_eV": -0.17, "rev-vdW-DF2_prefactor_over_the_top_at_300_°C_per_s": "2.2e+12", "log10_rate_constant_per_s": {"rev-vdW-DF2": [-10.1, -6.2, -3.4], "r²SCAN+rVV10": [-10.9, -6.8, -3.9], "optB88-vdW": [-10.5, -6.5, -3.6], "RPBE": [-13.0, -8.6, -5.4], "range": [2.9, 2.4, 2.0], "range_without_RPBE": [0.8, 0.6, 0.5]}}, "backward": {"rev-vdW-DF2_zero_point_change_to_the_top_eV": -0.15, "rev-vdW-DF2_prefactor_over_the_top_at_300_°C_per_s": "9.9e+12", "log10_rate_constant_per_s": {"rev-vdW-DF2": [-2.9, -0.1, 1.9], "r²SCAN+rVV10": [-3.9, -0.9, 1.2], "optB88-vdW": [-3.0, -0.1, 1.9], "RPBE": [-2.4, 0.3, 2.2], "range": [1.5, 1.2, 1.0], "range_without_RPBE": [1.0, 0.8, 0.7]}}}, "in_rev-vdW-DF2": {"apart": {"MoH2(EtCp)2*": "Mo to 4 Mo; C to 1 Mo (×3); C to 3 Mo; C to 2 Mo (×2); H to 1 Mo (×2)", "O*": "O to 3 Mo", "MoH2(cyclo[C(CH2CH2)CHCHCHCH])(EtCp)*": "Mo to 4 Mo; C to 2 Mo (×3); H to 1 Mo (×2); C to 1 Mo (×2); C to 3 Mo; H to 2 Mo", "OH*": "O to 3 Mo"}, "along_the_path": {"before": {"eV_against_the_top_on_the_structures_mesh": -2.09, "parting_C2–H5_Å": 1.11, "forming_H5–O36_Å": 3.29, "bonded": "Mo to 4 Mo; C to 2 Mo (×2); C to 1 Mo (×2); C to 3 Mo; H to 1 Mo (×2); O to 3 Mo"}, "top": {"eV_against_the_top_on_the_structures_mesh": 0.0, "parting_C2–H5_Å": 1.51, "forming_H5–O36_Å": 1.22, "bonded": "Mo to 4 Mo; C to 1 Mo (×5); H to 1 Mo (×3); C to 3 Mo; O to 3 Mo"}, "after": {"eV_against_the_top_on_the_structures_mesh": -1.19, "parting_C2–H5_Å": 3.39, "forming_H5–O36_Å": 0.97, "bonded": "Mo to 4 Mo; C to 3 Mo (×2); H to 1 Mo (×3); C to 2 Mo; C to 1 Mo (×3); O to 3 Mo"}}, "at_the_top": {"bonds_to_the_slab_Å": {"Mo1–Mo(s)": [2.62, 2.8, 2.84, 3.26], "C2–Mo(s)": [2.61], "H5–Mo(s)": [1.97], "C9–Mo(s)": [2.21], "C10–Mo(s)": [2.27], "C12–Mo(s)": [2.53], "C14–Mo(s)": [2.21], "C16–Mo(s)": [2.46, 2.54, 2.58], "H34–Mo(s)": [1.91], "H35–Mo(s)": [1.9], "O36–Mo(s)": [2.14, 2.16, 2.16]}, "own_bonds_Å": {"C2–C6": 1.57, "C6–C9": 1.52, "Mo1–C10": 2.54, "C9–C10": 1.52, "Mo1–H11": 2.12, "C10–C12": 1.47, "C12–C14": 1.43, "C9–C16": 1.5, "C14–C16": 1.47, "C18–C22": 1.53, "Mo1–C25": 2.32, "C22–C25": 1.5, "Mo1–C26": 2.35, "C25–C26": 1.43, "Mo1–C28": 2.34, "C26–C28": 1.43, "Mo1–C30": 2.32, "C28–C30": 1.43, "Mo1–C32": 2.3, "C25–C32": 1.44, "C30–C32": 1.43, "Mo1–H34": 1.91, "Mo1–H35": 1.82, "H5–O36": 1.22}, "bader_charge_e": -2.39, "bader_charges_e": {"Mo1": 0.82, "C2": -0.34, "C6": 0.06, "C9": -0.2, "C10": -0.29, "C12": -0.17, "C14": -0.19, "C16": -0.31, "C18": 0.03, "C22": 0.07, "C25": -0.12, "C26": -0.12, "C28": -0.18, "C30": -0.12, "C32": -0.15, "O36": -1.13}, "work_function_eV": {"clean": 4.84, "with_it": 3.79}, "d_band_centre_of_the_bonded_atoms_when_clean_eV": -0.2, "largest_move_of_a_slab_atom_Å": 0.17, "wavenumbers_cm-1": "1343i 37 50 66 73 90 100 114 124 135 160 186 198 216 223 232 245 259 280 312 324 348 363 370 385 425 452 467 492 511 524 537 566 582 583 612 644 648 737 755 764 783 791 808 837 838 846 864 879 888 910 921 928 957 962 966 971 990 1020 1026 1029 1046 1062 1063 1071 1088 1135 1167 1181 1205 1209 1233 1244 1253 1259 1269 1284 1292 1324 1334 1347 1355 1364 1376 1394 1403 1427 1445 1454 1459 1609 2616 2808 2832 2839 2857 2875 2911 2940 2944 2969 3005 3022 3070 3090 3122 3134 3136", "structure_Å": "Mo1 0.00 0.00 2.19; C2 2.88 -5.37 2.57; H3 2.25 -6.20 2.93; H4 3.75 -5.34 3.28; H5 3.98 -6.20 1.94; C6 2.10 -4.04 2.82; H7 2.12 -3.85 3.92; H8 1.03 -4.20 2.56; C9 2.62 -2.81 2.09; C10 2.13 -1.38 2.30; H11 1.41 -1.25 3.17; C12 3.33 -0.52 2.28; H13 3.31 0.50 2.65; C14 4.51 -1.31 2.22; H15 5.46 -1.05 2.69; C16 4.10 -2.68 1.90; H17 4.76 -3.51 2.24; C18 2.03 2.26 4.88; H19 2.34 2.27 3.83; H20 1.46 3.18 5.07; H21 2.93 2.30 5.50; C22 1.20 1.02 5.21; H23 1.83 0.11 5.14; H24 0.87 1.07 6.27; C25 -0.02 0.85 4.35; C26 -0.62 1.84 3.51; H27 -0.22 2.83 3.31; C28 -1.81 1.30 2.93; H29 -2.56 1.87 2.36; C30 -1.97 -0.03 3.42; H31 -2.79 -0.70 3.17; C32 -0.87 -0.32 4.29; H33 -0.72 -1.24 4.85; H34 -0.47 -1.77 1.68; H35 1.35 1.16 1.83; O36 4.78 -6.95 1.42; Mo(s) -1.14 -1.02 0.06; Mo(s) -1.92 1.59 0.10; Mo(s) 1.70 -0.94 0.12; Mo(s) 0.77 1.68 0.09; Mo(s) 3.38 -5.99 0.08; Mo(s) 2.63 -3.46 -0.01; Mo(s) 4.44 -0.93 0.04; Mo(s) 5.39 -3.56 0.00; Mo(s) 4.42 -8.62 0.09; Mo(s) 6.21 -6.09 0.09"}}, "notes": ["Whatever has over nine atoms other than H is in a wider cell than the rest. Each energy is taken against its own cell's clean slab."], "doubts": ["Some of these results are doubtful; see the notes after them."], "notes_on_the_results": {"doubts": ["MoH2(EtCp)2* has a ring that lies on the slab, and holds its Mo by only one carbon, so it's well on the way to splitting.", "MoH2(cyclo[C(CH2CH2)CHCHCHCH])(EtCp)* has a ring that lies on the slab, and holds its Mo by only one carbon, so it's well on the way to splitting."]}, "run_times": ["a search for a fragment's poses with the learned potential PET-MAD (135 atoms): 2,221 s on 16 vCPUs (Intel Xeon).", "a search for a step's saddles with the learned potential PET-MAD (136 atoms): 3,177 s on 16 vCPUs (AMD EPYC).", "rev-vdW-DF2 search for a saddle and its ends in our DFT code, with the learned potential PET-MAD choosing the steps (136 atoms): 1,776 s on 16 vCPUs (AMD EPYC).", "rev-vdW-DF2 relaxation of a slab in our DFT code (100 atoms): 112 s on 16 vCPUs (AMD EPYC).", "rev-vdW-DF2 single point on a slab in our DFT code, with a search for lower electronic states, 2 runs (100 atoms): 46 to 698 s each on 16 vCPUs (AMD EPYC).", "r²SCAN+rVV10 single point on a slab in our DFT code, with a search for lower electronic states, 2 runs (100 to 136 atoms): 342 to 429 s each on 16 vCPUs (AMD EPYC).", "optB88-vdW single point on a slab in our DFT code, with a search for lower electronic states, 2 runs (100 to 136 atoms): 82 to 177 s each on 16 vCPUs (AMD EPYC).", "RPBE single point on a slab in our DFT code, with a search for lower electronic states, 2 runs (100 to 136 atoms): 78 to 113 s each on 16 vCPUs (AMD EPYC).", "searches for saddles and their ends with a learned potential, and not DFT (136 atoms): 23 s on one shared H100.", "a run of our DFT code that needed more memory (136 atoms): 342 s on 16 vCPUs (AMD EPYC).", "rev-vdW-DF2 single point on a slab in our DFT code, with a search for lower electronic states (136 atoms): 586 s on 32 vCPUs (Intel Xeon).", "rev-vdW-DF2 force constants of an adsorbate by finite differences in our DFT code, 6 runs (136 atoms): 1,275 to 3,116 s each on 16 vCPUs (AMD EPYC, Intel Xeon)."]}